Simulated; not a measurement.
{"formula": "AsTe", "space_group": "I4/mmm", "property": "optical response and colour of a metal", "method": {"name": "r²SCAN+rVV10", "program": "dft", "known_error": "In our tests on 21 metals, its reflectance near 633 nm missed the measured one by 4 percentage points in the median, but by 19 to 28 in copper, TiN and AuAl₂, and in an earlier test by 38 in VN."}, "notes": ["The spectrum is that of independent particles, without local fields or spin–orbit coupling. The free electrons' damping isn't calculated, but taken as 0.1 eV. The transitions between bands are smeared by 0.1 eV, and their lifetimes, which would smooth peaks and dips, are left out.", "A reflectance is a flat surface's at normal incidence, and the colour is that of its mirror reflection in daylight. They and ε are means over polarisations. The film is free-standing and has that mean ε, and the sunlight is AM1.5G. The sphere is far smaller than the wavelength, and a value for a range is a mean over photon energy.", "The lowest plasmon is taken as the first energy at which ε₁ rises through zero with an ε₂ under 2, or under 5 if that zero is sharp. The strongest peak of energy loss can lie far higher. Over 8 eV ε₁ often grazes zero, so the plasmon can be many eV wide, and another zero could have counted. Its energy hasn't been tested against measurement."], "caution": "The crystal's structure or ground state is in some doubt; see the notes after the results.", "values": {"unscreened_plasma_energy_of_free_electrons_eV": 7.9, "least_unscreened_plasma_energy_over_polarisations_eV": 7.62, "polarisation_of_plasmon_and_onset": "none, as they are those of the mean ε", "lowest_plasmon_eV": 17.84, "interband_onset_eV": null, "reflectance_percent": {"450 nm": 76, "550 nm": 76, "633 nm": 82, "650 nm": 82}, "permittivity_at_633_nm": {"ε1": -28, "ε2": 14}, "interband_ε2": {"0.5 eV": 97, "0.75 eV": 104, "1 eV": 47, "1.25 eV": 44, "1.5 eV": 30, "2 eV": 12, "3 eV": 7.2, "5 eV": 3.3}, "plasmonic_quality_−ε1/ε2_at_633_nm": 2.1, "colour_CIELAB": {"L*": 90, "a*": 2, "b*": 1, "C*": 3}, "sunlight_absorbed_by_an_opaque_piece_percent": 18, "daylight_through_a_10_nm_film_percent": 23, "width_of_hyperbolic_range_eV": 0.0, "absorption_of_a_small_sphere_in_water_um2_per_um3": {"400 to 700 nm": 10, "700 to 1350 nm": 2.0}, "mean_interband_ε2_from_800_to_2500_nm": 64}, "structure": {"cell": {"a": 5.911, "c": 6.17}, "sites": [["As", "4e", 0, 0, 0.1997], ["Te", "4d", 0, 0.5, 0.25]], "relaxed_in": "r²SCAN+rVV10", "starting_structure": "a calculated one from the Alexandria database"}, "ground_state": {"method": "r²SCAN+rVV10", "program": "dft", "energy_above_hull_meV_per_atom": 114, "magnetic_order": "none"}, "notes_on_the_results": {"notes": ["The free electrons' plasma energy is 7.90 eV (8.0 across c and 7.6 along c). The mean ε₁ first rises through zero at 6.62 eV, but with an ε₂ of 2.9 that is too damped to count as a plasmon. With such a loss a zero counts only if its width is under a fifth of its energy, and this one's width is 2.53 eV. The lowest zero that is sharp, or has little loss, is the plasmon at 17.84 eV. By axis, the lowest plasmons are: 6.43 eV across c and none under 8 eV along c.", "Up to 8 eV, the mean ε₂ of the transitions between bands has local peaks of 123 at 0.6 eV and 4.5 at 5.6 eV. It is already over 1 at 0.3 eV, the lowest energy that is looked at, so no onset is given. A clear window, in which it stays under 1 just above the plasmon, is looked for only where the plasmon lies under 5 eV.", "At 633 nm, by axis, ε is −38 + 16i across c and −9.5 + 9.1i along c. Depending on the polarisation, it reflects 88% across c and 68% along c, a contrast of 20 points.", "Between 0.5 and 5 eV, a small sphere of it in water absorbs with its most prominent peak at 4.96 eV, where its cross-section for each volume is 176 μm² per μm³ and ε is −2.9 + 2.2i for the polarisation that absorbs most. The sphere's plasmon needs ε₁ near −3.5 and a small ε₂.", "From 6.44 eV to 7.46 eV, ε₁ is negative for one polarisation and positive for another. But to count as hyperbolic it has to be larger in size than ε₂ in both, and no such range is 0.05 eV wide. Within that stretch it comes nearest at 7.27 eV, where ε is 1.6 + 5.8i across c and −1.4 + 5.2i along c.", "The remaining notes are on the crystal's structure and ground state.", "Another structure of this formula, one built by analogy with a form of SbTe, in space group P-3m1, whose strongest bonds, judged by their lengths, form layers, lies 77 meV per atom below the crystal."]}, "run_times": {"this_property": ["r²SCAN+rVV10 single point with independent-particle optics (4 atoms, 576 k-points, 288-point k-mesh for the optics, 64 bands, k·p interpolation between the k-points): 74 s on 4 vCPUs (Intel Xeon)."]}}